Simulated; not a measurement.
{"formula": "TlPbLaBr6", "space_group": "P-31c", "property": "refractive index and optical absorption", "method": {"name": "r²SCAN+rVV10 by independent particles, moved to HSE06's gap, without excitons, local fields, phonons or spin–orbit coupling", "program": "dft", "known_error": "In our tests on 54 crystals with direct gaps over 1.2 eV, it missed the refractive index measured below the gap by 3% on average, while Abbe numbers were about a quarter too high, and absorption near the edge was often only half the measured."}, "notes": ["If p, d or f levels of Tl and Pb form a band edge, spin–orbit coupling mixes them, which can brighten a weak or forbidden transition, though not one that parity forbids, and can shrink the spread between polarisations. r²SCAN+rVV10 misplaces the f levels of La, so the transitions from or to them are unreliable.", "The onsets share the error of HSE06's gap. In our tests on ten halides of Tl or Pb, HSE06 without spin–orbit coupling missed the measured gap by 0.3 eV on average, either way.", "In our tests on five halides of Tl or Pb, HSE06's gap with the coupling was 0.4 to 1.0 eV narrower than the measured one.", "The remaining notes are on the crystal's structure and ground state.", "Without spin–orbit coupling, the gap in r²SCAN+rVV10 of a halide of Tl or Pb is typically about 10% too narrow.", "With spin–orbit coupling a gap in r²SCAN+rVV10 is usually too narrow, so it needn't be nearer the real one than the gap without."], "caution": "Some of these results are doubtful; see the notes after them.", "structure": {"cell": {"a": 7.723, "c": 13.459}, "sites": [["Tl", "2b", 0, 0, 0], ["Pb", "2c", "1/3", "2/3", 0.25], ["La", "2d", "2/3", "1/3", 0.25], ["Br", "12i", 0.0072, 0.367, 0.6255]], "relaxed_in": "r²SCAN+rVV10", "starting_structure": "a calculated one from the Alexandria database"}, "values": {"refractive_index_at_long_wavelengths": 1.96, "electronic_permittivity": 3.83, "refractive_index_at_589_nm": 2.02, "refractive_index_at_589_nm_by_polarisation": {"across c": 2.04, "along c": 1.99}, "birefringence_at_long_wavelengths": 0.044, "birefringence_at_589_nm": 0.049, "abbe_number": 21, "onset_of_direct_absorption_at_1_per_μm_eV": 4.59, "onset_above_band_gap_eV": 0.24, "onset_of_direct_absorption_at_10_per_μm_eV": 4.95, "direct_absorption_at_589_nm_per_μm": 0, "efficiency_of_an_ideal_solar_cell_0.5_μm_thick_by_direct_absorption_percent": 0.0}, "ground_state": {"method": "r²SCAN+rVV10", "program": "dft", "energy_above_hull_meV_per_atom": 80, "magnetic_order": "none"}, "notes_on_the_results": {"notes": ["Every transition is moved up by 0.77 eV, which makes the least direct gap 4.36 eV, as in HSE06. That is also its band gap.", "The transition across r²SCAN+rVV10's least direct gap, at Γ, is weak: its Kane energy 2|p|²/m is 0.17 eV, as a mean over polarisations (0.00 across c and 0.50 along c). The first transition at that point whose mean Kane energy is 1 eV or more lies 0.48 eV higher.", "Some polarisation reaches 1 per μm at 4.47 eV, and at 4.68 eV all of them do, a spread of 0.21 eV. By axis, it is first reached at 4.68 eV across c and 4.47 eV along c.", "Up to 11 eV, the mean ε₂, smoothed by 0.1 eV, has peaks of 7.9 at 5.5 eV, 7.7 at 6.4 eV and 3.4 at 8.9 eV.", "Spin–orbit coupling, which is left out, narrows the least direct gap by 0.85 eV, and may move the onsets by as much."]}, "run_times": {"this_property": ["HSE06 single point with band energies (18 atoms, 12 k-points, bands at 3 k-points): 44 s on 16 vCPUs (Intel Xeon).", "r²SCAN+rVV10 single point with independent-particle optics (18 atoms, 48 k-points, 221 bands, k·p interpolation between the k-points): 3.4 min on 4 vCPUs (Intel Xeon).", "r²SCAN+rVV10 single point with independent-particle optics (18 atoms, 48 k-points, 1 k-point for the optics, 78 empty bands): 1.7 min on 4 vCPUs (Intel Xeon).", "Together these used 32 vCPU-minutes."]}}